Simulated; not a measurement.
{"formula": "Nd5O4(TeO3)2Cl3", "space_group": "C2/m", "property": "Bader charges", "method": {"name": "r²SCAN, with Bader's analysis of the density", "program": "our DFT code", "known_error": "In our tests on ten compounds of lanthanides with 4f in the core, our DFT code's charge on the lanthanide was 0.03 to 0.08 e higher than VASP's, and no other element's differed by more."}, "notes": ["Sites are numbered by element in the order of the structure's list, and are given only where an element's atoms differ by 0.05 e or more.", "A Bader charge is not an oxidation state: in a salt it's usually smaller, and in an alloy it also counts how the atoms share the space.", "Our own script averages the atoms' charges, and gives any maximum of the density on a bond between two like atoms of a non-metal or metalloid to those atoms.", "The values leave out spin–orbit coupling.", "The remaining notes are on the crystal's structure and ground state.", "Nd is calculated as trivalent, with its 4f electrons held in the core, so their moment and levels are left out. Its PAW file is pslibrary's, regenerated with an added f projector that was set by agreement with VASP.", "The gap in r²SCAN is usually too narrow, but the 4f levels that are left out, above all Pr's and Tb's, can really lie inside a wide gap, and make the real one narrower still.", "The ground state's values with spin–orbit coupling are our DFT code's without it, plus the changes that VASP finds in r²SCAN, since our DFT code can't add it with our PAW files that hold 4f electrons in the core."], "structure": {"cell": {"a": 12.762, "b": 5.668, "c": 10.196, "beta": 90.32}, "sites": [["Nd", "2a", 0, 0, 0], ["Nd", "4i", 0.2908, 0, 0.1052], ["Nd", "4i", 0.3985, 0, 0.7684], ["Te", "4i", 0.0854, 0, 0.6733], ["Cl", "2d", 0, 0.5, 0.5], ["Cl", "4i", 0.1624, 0, 0.3491], ["O", "4i", 0.2246, 0, 0.7192], ["O", "8j", 0.052, 0.2415, 0.7957], ["O", "8j", 0.1456, 0.2534, 0.058]], "relaxed_in": "r²SCAN", "starting_structure": "a calculated one from the Materials Project"}, "values": {"mean_charges_e": {"Nd": 2.23, "Te": 2.36, "Cl": -0.78, "O": -1.35}, "charges_of_unlike_sites_e": {"Nd1": 2.26, "Nd2": 2.21, "Nd3": 2.23, "O1": -1.29, "O2": -1.33, "O3": -1.4}, "mean_basin_volumes_Å3": {"Nd": 17.0, "Te": 19.3, "Cl": 32.0, "O": 14.8}}, "ground_state": {"method": "r²SCAN", "program": "our DFT code", "energy_above_hull_meV_per_atom": 0, "magnetic_order_without_4f_moments": "none"}, "run_times": {"this_property": ["Our DFT code, r²SCAN single point with Bader charges (20 atoms, 108 k-points): 19 s on 16 vCPUs (AMD EPYC)."]}}